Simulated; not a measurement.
{"formula": "Ca2ScHfAs4", "space_group": "P2/m", "property": "plasma frequency and Fermi velocity", "method": {"name": "r²SCAN", "program": "The DFT code and BoltzTraP2 26.3.1", "known_error": "In our tests on 28 metals, its plasma frequencies missed the measured ones by 13% in the median and were mostly too high, most of all in the magnets Fe and FeSn, at 1.7 and 2.6 times the measured."}, "notes": ["BoltzTraP2 interpolated the bands from 320 irreducible k-points. The sums over the Fermi surface are at 300 K, without spin–orbit coupling. The plasma frequency is Drude's, unscreened. All electrons are taken to have one mean free path λ, which isn't calculated. Correlations that make electrons heavier are left out."], "values": {"plasma_frequency_eV": 3.06, "rms_fermi_velocity_1e5_m_per_s": 5.49, "resistivity_times_mean_free_path_1e-16_ohm_m2": 30.5, "lowest_plasma_frequency_eV": 2.33, "highest_plasma_frequency_eV": 3.4, "resistivity_times_mean_free_path_along_best_axis_1e-16_ohm_m2": 25.0, "resistivity_times_mean_free_path_along_worst_axis_1e-16_ohm_m2": 54.5}, "structure": {"cell": {"a": 6.869, "b": 3.96, "c": 7.146, "beta": 108.6}, "sites": [["Ca", "1a", 0, 0, 0], ["Ca", "1e", 0.5, 0.5, 0], ["Sc", "1f", 0, 0.5, 0.5], ["Hf", "1g", 0.5, 0, 0.5], ["As", "2m", 0.2444, 0, 0.7229], ["As", "2n", 0.2621, 0.5, 0.2773]], "relaxed_in": "r²SCAN", "starting_structure": "a calculated one from the Alexandria database"}, "ground_state": {"method": "r²SCAN", "program": "dft", "energy_above_hull_meV_per_atom": 40, "magnetic_order": "none"}, "notes_on_the_results": {"notes": ["The plasma frequency is 3.40 eV along a, 3.34 along b and 2.33 normal to the ab plane, with a root mean square of 3.06. On their own k-mesh, these sums have 0.27 states per eV and atom at the Fermi level.", "The resistivity times λ is 25.0 × 10⁻¹⁶ Ω m² along a, 25.1 along b and 54.5 normal to the ab plane, with a harmonic mean of 30.5."]}, "run_times": {"this_property": ["r²SCAN single point with band energies, 3 runs (8 atoms, 240 k-points): from 11 s (bands at 113 k-points) to 24 s (bands at 320 k-points) on 16 vCPUs (AMD EPYC), summing to 56 s.", "BoltzTraP2, band interpolation and Boltzmann transport, 2 runs (8 atoms): 3 s (4 bands, 113 irreducible k-points) and 4 s (5 bands, 320 irreducible k-points) on 4 vCPUs (AMD EPYC).", "Together these used 15 vCPU-minutes."]}}